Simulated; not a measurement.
{"formula": "Zn2AsAt", "space_group": "I-42d", "property": "refractive index and optical absorption", "method": {"name": "r²SCAN with spin–orbit coupling, by independent particles, with the shift that would give HSE06's gap without the coupling, and without excitons, local fields or phonons", "program": "dft", "known_error": "In our tests it missed 15 measured gaps of compounds of Tl, Pb or Bi by 0.4 eV on average, mostly too low, and eight refractive indices were 4% too high."}, "notes": ["Each transition is smeared by 0.1 eV, which limits how well an onset is placed.", "The remaining notes are on the crystal's structure and ground state.", "Nearly all the compounds of At from which the hull is built are copies of like elements' compounds, so a missing competing phase is likelier than usual.", "Spin–orbit coupling, left out unless a result names it, is strong in At. In our r²SCAN tests it raised four astatides' formation energies by 0.2 eV per At atom, lowered KAtF₄'s by as much, and narrowed the astatides' gaps by up to 0.9 eV.", "The ground state's two gaps alone don't show whether spin–orbit coupling has inverted the bands.", "The gap in r²SCAN+rVV10 is typically 20 to 30% too narrow, by our tests.", "With spin–orbit coupling a gap in r²SCAN+rVV10 is usually too narrow, unless the bands are inverted, so it needn't be nearer the real one than the gap without."], "caution": "Some of these results are doubtful; see the notes after them.", "values": {"refractive_index_at_long_wavelengths": 2.84, "electronic_permittivity": 8.07, "refractive_index_at_589_nm": 3.17, "refractive_index_at_589_nm_by_polarisation": {"across c": 3.18, "along c": 3.16}, "birefringence_at_long_wavelengths": 0.044, "birefringence_at_589_nm": 0.019, "abbe_number": null, "onset_of_direct_absorption_at_1_per_μm_eV": 1.3, "onset_above_band_gap_eV": 0.14, "onset_of_direct_absorption_at_10_per_μm_eV": 2.79, "direct_absorption_at_589_nm_per_μm": 5.0, "efficiency_of_an_ideal_solar_cell_0.5_μm_thick_by_direct_absorption_percent": 28.9}, "structure": {"cell": {"a": 6.094, "c": 12.009}, "sites": [["Zn", "8d", 0.1673, 0.25, 0.125], ["As", "4a", 0, 0, 0], ["At", "4b", 0, 0, 0.5]], "relaxed_in": "r²SCAN+rVV10", "starting_structure": "a guess, made by putting other elements into another crystal's structure, with its cell estimated from like compounds, by learned potentials and a fit to DFT's volumes"}, "ground_state": {"method": "r²SCAN+rVV10", "program": "dft", "energy_above_hull_meV_per_atom": 0, "magnetic_order": "none"}, "notes_on_the_results": {"notes": ["Every transition is moved up by 0.37 eV, which without the coupling would make the least direct gap 1.61 eV, as in HSE06. The coupling narrows r²SCAN's least direct gap by 0.45 eV, to 0.79 eV, which the shift makes 1.16 eV. It narrows r²SCAN's band gap by 0.45 eV, and the same change turns the 1.61 eV in HSE06 into 1.16 eV.", "Some polarisation reaches 1 per μm at 1.29 eV, and at 1.41 eV all of them do, a spread of 0.12 eV. By axis, it is first reached at 1.29 eV across c and 1.41 eV along c.", "Up to 8 eV, the mean ε₂, smoothed by 0.1 eV, has a peak of 13 at 4.7 eV.", "Light of 589 nm lies above the direct gap, so the index there is the real part of a complex one, which we haven't tested and which can change fast with the wavelength. The mean index rises by 0.2547 from 656 to 486 nm, for an Abbe number of 8.5, which doesn't count, since the crystal absorbs at or near those wavelengths.", "Sunlight (AM1.5G) offers 42.0 mA/cm² above the band gap of 1.16 eV, of which a film 500 nm thick on a mirror, with no reflection at its front, absorbs 36.4. With only the radiative loss of a perfect absorber with that gap, a film's efficiency would be 28.9%.", "Without the coupling, by the same functional and shift, absorption would reach 1 per μm at 1.70 eV, which is 0.09 eV above its band gap of 1.61 eV; the spread between polarisations would be 0.27 eV; at 589 nm the absorption would be 3.9 per μm and the index 3.07; a film's efficiency would be 27.0%."]}, "run_times": {"this_property": ["r²SCAN single point, 2 runs (8 atoms): 17 s (75 k-points) and 29 s (200 k-points) on 4 vCPUs (Intel Xeon).", "r²SCAN single point with band energies, 2 runs (8 atoms, 75 k-points): 16 s (bands at 49 k-points) and 17 s (bands at 3 k-points) on 4 vCPUs.", "HSE06 single point with band energies (8 atoms, 75 k-points, bands at 2 k-points): 62 s on 16 vCPUs (Intel Xeon).", "r²SCAN+SOC single point with band energies (8 atoms, 75 k-points, with a search for the band edges over many further k-points): 77 s on 16 vCPUs (Intel Xeon).", "r²SCAN+SOC single point with independent-particle optics (8 atoms, 245 k-points, 6,615-point k-mesh for the optics, 82 empty bands): 25 min on 32 vCPUs (Intel Xeon).", "r²SCAN single point with independent-particle optics (8 atoms, 245 k-points, 6,615-point k-mesh for the optics, 41 empty bands): 7.4 min on 16 vCPUs (Intel Xeon).", "r²SCAN single point with independent-particle optics (8 atoms, 75 k-points, 41 empty bands, k·p interpolation between the k-points): 97 s on 4 vCPUs (Intel Xeon).", "Together these used 16 vCPU-hours."]}}